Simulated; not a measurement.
{"formula": "LaPdAgSn2", "space_group": "P4/nmm", "property": "Mössbauer parameters", "of": {"nucleus": "119Sn"}, "method": {"name": "r²SCAN", "program": "dft", "known_error": "In our tests its isomer shifts missed 27 measured ones by 0.12 mm/s on average, and its splittings were typically a quarter off, and too large for tin(II)."}, "notes": ["The parameters are for atoms at rest. Velocities are for the γ ray of 23.87 keV. The splitting has the sign of eQVzz, for the excited level's tabulated quadrupole moment Q of −132 mb (Stone, IAEA, INDC(NDS)-0833, 2021). A site's number counts its element's sites in the structure's order.", "The isomer shift is against CaSnO₃ or SnO₂, from the density at the nucleus by a straight line that is fitted to the measured shifts of 27 sites. How well it ranks similar crystals hasn't been tested.", "Spin–orbit coupling is left out, which can move the gradients at and beside Sn. In our tests it moved some heavy elements' by next to nothing, and Bi's in Bi₂Se₃ by over half."], "structure": {"origin_choice": 2, "cell": {"a": 4.598, "c": 11.144}, "sites": [["La", "2c", 0.25, 0.25, 0.2517], ["Pd", "2c", 0.25, 0.25, 0.6237], ["Ag", "2a", 0.75, 0.25, 0], ["Sn", "2b", 0.75, 0.25, 0.5], ["Sn", "2c", 0.25, 0.25, 0.8577]], "relaxed_in": "r²SCAN", "starting_structure": "a calculated one from the Open Quantum Materials Database"}, "values": {"sites": {"Sn1": {"isomer_shift_mm_per_s": 1.77, "quadrupole_splitting_mm_per_s": 1.07, "Vzz_1e21_V_per_m2": -12.9, "asymmetry": 0, "Vzz_axis": "along c"}, "Sn2": {"isomer_shift_mm_per_s": 1.81, "quadrupole_splitting_mm_per_s": -0.16, "Vzz_1e21_V_per_m2": 1.97, "asymmetry": 0, "Vzz_axis": "along c (towards a neighbouring Pd)"}}, "mean_isomer_shift_mm_per_s": 1.79}, "ground_state": {"method": "r²SCAN", "program": "dft", "energy_above_hull_meV_per_atom": 0, "magnetic_order": "none"}, "notes_on_the_results": {"notes": ["By Löwdin's projections, Sn1's valence shell holds 1.38 s and 2.79 p electrons, of which the p orbital along the axis of Vzz holds 1.07 electrons, and the two across it 0.86 each on average; Sn2's valence shell holds 1.46 s and 3.21 p electrons, of which the p orbital along the axis of Vzz holds 1.03 electrons, and the two across it 1.09 each on average. These counts move charge from anions to cations, so they compare only between sites with like neighbours, and to about 0.03 electron. In our tests such counts followed large changes of a gradient, but not always those of about 10%. In a few test crystals an s electron was worth about +3.6 mm/s of shift, and a p electron −0.4."]}, "run_times": {"this_property": ["r²SCAN single point with electric field gradients (10 atoms, 1,620 k-points): 18 s on 16 vCPUs (AMD EPYC).", "r²SCAN single point with electric field gradients (10 atoms, 784 k-points): 39 s on 4 vCPUs (AMD EPYC).", "r²SCAN single point (10 atoms, 384 k-points): 34 s on 4 vCPUs (AMD EPYC).", "Together these used 9.7 vCPU-minutes."]}}